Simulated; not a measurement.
{"subject": "Diffusion of one Ni adatom on Cu(100)", "series": ["Adatoms on Cu(100), in which the adatom changes", "Ni adatoms on metals' fcc (100) faces, in which the substrate's metal changes"], "substrate": "The cell has Cu₈₀ and one adatom, in 10.07 × 10.07 Å at 90°, and is 22.6 Å high. It was cut from the fcc crystal (a = 3.561 Å in r²SCAN+rVV10), with close-packed rows along x, and its lowest 32 atoms are held. The clean slab was relaxed in each semilocal method, also from one random shake, which found nothing lower by over 0.02 eV. No other reconstruction was tried, whatever the real face does.", "method": {"r²SCAN+rVV10": "Plane-wave PAW in the DFT code, with a cutoff of 510 eV (the middle of a smooth one), 3 × 3 k-points centred on Γ, Gaussian smearing of 0.15 eV extrapolated to zero, and a dipole correction. Spin is collinear, with a free moment. Each site and saddle is converged to 0.03 eV/Å on DFT's own forces, and each saddle's DFT curvature along its path is negative or nearly zero, unless a doubt says otherwise. Forces had an SCF tolerance of 1e-6 eV an atom, which is looser than the default. Each energy had the default, and the program's search for lower electronic states.", "PBEsol": "Converged in the same way at its own lattice constant (+0.1%), with a cutoff of 420 eV. Its points began at r²SCAN+rVV10's, and it had no search of its own for other sites or paths.", "RPBE": "Converged in the same way at its own lattice constant (+3.2%), with a cutoff of 420 eV. Its points began at r²SCAN+rVV10's, and it had no search of its own for other sites or paths.", "search": "The learned potential PET-OMat-S v1.0.0, corrected to this case's 22 r²SCAN+rVV10 points, proposed the structures. From 5 unlike places it found 1 site and traced 1 path between sites, and 2 exchanges with one surface atom, of which DFT followed the lowest if it came within about 0.6 eV of the hops. Every energy here is DFT's, but which sites a saddle joins, and the stability of each point in other directions, rest on that corrected potential.", "left_out": "The energies have no zero-point or thermal part, and no spin–orbit coupling. The cell is neutral, and the surface has no defects but those named."}, "known_errors": ["Against 87 measured barriers on flat faces, mostly of metals, r²SCAN+rVV10's median error is 26% (0.08 eV), more often too high than too low, which misses our mark of 20%. Between cases that share an adatom or a substrate and differ by over 0.1 eV, it has the right order in 169 of 186 pairs, with a mean error of 47% of the mean difference. The measurements have errors too, and those of different laboratories sometimes differ severalfold. On the 67 that all three have, the median errors are 25% in r²SCAN+rVV10, 26% in PBEsol and 19% in RPBE.", "Against 26 measured adsorption energies of metal atoms, nearly all on metals, r²SCAN+rVV10's median error is 26% (0.53 eV; always guessing the measured median gives 15%), and it binds too strongly in 21. That misses our mark of 10%.", "A harder search from other starts, begun on another potential, was made for 24 random cases of this sort. It changed none of 31 barriers by over 0.03 eV, and 2 more had a value in only one of the searches. Rearranged structures are only met by chance, and it met one over 0.1 eV below the usual search's lowest in 1 of those cases. In one its lowest site was 1.6 eV (20%) higher.", "In 15 random cases on flat metals, two more layers with a finer k-mesh and more vacuum changed barriers by a mean of 0.01 eV (2% of their mean size) and at most 0.03 eV, and adsorption energies by a mean of 0.04 eV (1% or less of their mean size) and at most 0.14 eV. In 1 case the larger cell gave no barrier. In one more the two cells' lowest sites were unlike structures, 2.8 eV apart.", "In 11 random cases on flat metals, a wider cell changed barriers by a mean of 0.01 eV (3% of their mean size) and at most 0.07 eV, and adsorption energies by a mean of 0.04 eV (1% of their mean size) and at most 0.11 eV. In one more the two cells' lowest sites were unlike structures, 1.1 eV apart."], "meanings": "An adsorption energy is from the clean slab and the free atom, and is negative where the atom binds. A barrier for hopping is the highest saddle on the lowest route that was found from the adatom's lowest site to a copy of it, less that site's energy. A structure counts as rearranged, and not as a site, if an atom of the slab has left its place, or if the adatom lies over 2 Å below where it would touch the slab from above (by covalent radii). In an exchange the adatom takes a surface atom's place, and that atom becomes the adatom. Its barrier also counts from the lowest site.", "energies_eV": {"barrier for hopping, in the easiest direction": {"r²SCAN+rVV10": 0.678, "PBEsol": 0.863, "RPBE": 0.749}, "barrier for exchange with a surface atom": {"r²SCAN+rVV10": 0.823, "PBEsol": 0.785, "RPBE": 0.67}, "adsorption energy": {"r²SCAN+rVV10": -3.425, "PBEsol": -4.091, "RPBE": -2.958}}, "agreement_between_methods": ["The barrier for hopping spans 0.185 eV among these 3 methods, or 24% of their mean size.", "The adsorption energy spans 1.133 eV among these 3 methods, or 32% of their mean size.", "Of the easiest hop and exchange, the easiest hop is lower in r²SCAN+rVV10, while exchange is lower in PBEsol and RPBE.", "They agree on the sign of each energy that more than one of them gives."], "rates_per_second": {"about": "At 25, 100, 250 and 400 °C, for crossing one copy of that saddle from the site that its barrier counts from, by transition-state theory with no tunnelling or recrossing. Every method takes r²SCAN+rVV10's prefactors, which treat the adatom alone, on a held slab, as a quantum harmonic oscillator. The prefactors haven't been checked against measurements, and an error of 0.1 eV in a barrier changes a rate 49-fold at 25 °C and 5.6-fold at 400 °C.", "hopping, in the easiest direction": {"prefactor": "3.7e12, 3.7e12, 3.7e12, 3.6e12 (from vibrations of 3.8, 4.4 and 5.2 THz at the site, and 4.0 and 5.9 THz across the saddle)", "r²SCAN+rVV10": "1.3e1, 2.6e3, 1.1e6, 3.1e7", "PBEsol": "9.5e-3, 8.1e0, 1.8e4, 1.3e6", "RPBE": "8.0e-1, 2.8e2, 2.2e5, 9.0e6", "fastest_over_slowest": "1.3e3, 3.2e2, 61, 24"}, "exchange with a surface atom": {"prefactor": "3.7e12, 3.7e12, 3.7e12, 3.6e12 (assumed to be that for hopping in the easiest direction, so these rates may be tenfold off or more)", "r²SCAN+rVV10": "4.5e-2, 2.8e1, 4.3e4, 2.5e6", "PBEsol": "2.0e-1, 9.2e1, 1.0e5, 4.8e6", "RPBE": "1.7e1, 3.3e3, 1.3e6, 3.5e7", "fastest_over_slowest": "3.9e2, 1.2e2, 30, 14"}}, "routes_in_r²SCAN+rVV10": {"barrier for hopping, in the easiest direction": "Routes of this height span the whole plane. On the corrected potential one of them has 1 move, of 2.5 Å, and advances by (0.0, 2.5) Å.", "barrier for exchange with a surface atom": "On the corrected potential the Cu atom that is pushed out ends 3.5 Å from where the adatom was."}, "sites_and_saddles_in_r²SCAN+rVV10": {"lowest site": {"place": "a fourfold hollow", "nearest_neighbours_A": "2 Cu at 2.35, 2 Cu at 2.36", "height_over_the_clean_slab's_outermost_atom_A": 1.52, "most_displaced_atom_of_the_slab": "Cu, by 0.05 Å", "adatom's_Bader_charge_e": 0.01, "adatom's_Hirshfeld_moment_muB": 0.94, "cell's_moment_muB": 0.83, "change_in_the_work_function_eV": -0.17, "atoms_around_the_adatom_A": "Ni 0.00 0.00 0.00; Cu -1.28 -1.29 -1.50; Cu -1.28 1.29 -1.50; Cu 1.29 1.29 -1.50; Cu 1.29 -1.29 -1.50; Cu 0.01 0.00 -3.26; Cu -2.51 0.00 -3.26; Cu 0.01 2.52 -3.26; Cu 0.01 -2.52 -3.26; Cu 2.52 0.00 -3.26"}, "saddle of the hop": {"energy_over_the_lowest_site_eV": 0.678, "place": "a bridge", "nearest_neighbours_A": "2 Cu at 2.27", "height_over_the_clean_slab's_outermost_atom_A": 1.78, "most_displaced_atom_of_the_slab": "Cu, by 0.09 Å", "adatom's_Bader_charge_e": 0.07, "adatom's_Hirshfeld_moment_muB": 1.09, "cell's_moment_muB": 1.06, "change_in_the_work_function_eV": -0.29, "adatom's_rough_share_of_the_motion_along_the_path": 0.94, "atoms_around_the_adatom_A": "Ni 0.00 0.00 0.00; Cu -1.32 0.01 -1.85; Cu 1.32 0.01 -1.85; Cu -1.25 -2.47 -1.73; Cu 1.25 -2.47 -1.73; Cu 1.25 2.48 -1.73; Cu -1.25 2.48 -1.73; Cu 0.00 -1.26 -3.55; Cu 0.00 1.28 -3.55; Cu -3.79 0.01 -1.80; Cu 3.79 0.01 -1.80"}, "saddle of the exchange": {"energy_over_the_lowest_site_eV": 0.823, "nearest_neighbours_A": "3 Cu at 2.23, 2 Cu at 2.45", "height_over_the_clean_slab's_outermost_atom_A": 0.76, "most_displaced_atom_of_the_slab": "Cu, by 1.25 Å, with its neighbours 1 Ni at 2.23, 2 Cu at 2.26, 1 Cu at 2.48, 1 Cu at 2.54 Å", "adatom's_Bader_charge_e": -0.11, "adatom's_Hirshfeld_moment_muB": 0.0, "change_in_the_work_function_eV": 0.08, "adatom's_rough_share_of_the_motion_along_the_path": 0.48, "atoms_around_the_adatom_A": "Ni 0.00 0.00 0.00; Cu -1.57 -1.57 -0.06; Cu -0.95 1.86 -0.76; Cu 1.86 -0.95 -0.76; Cu 1.66 1.66 -0.71; Cu 0.39 0.39 -2.39; Cu -2.09 0.41 -2.41; Cu 0.41 -2.09 -2.41; Cu -3.55 -0.72 -0.75; Cu -0.72 -3.55 -0.75; Cu -2.07 -2.07 -2.43; Cu 2.92 0.42 -2.51; Cu 0.42 2.92 -2.51; Cu -3.41 1.74 -0.76; Cu 1.74 -3.41 -0.76"}, "end of the exchange": {"nearest_neighbours_A": "1 Cu at 2.34, 1 Cu at 2.43, 3 Cu at 2.44, 2 Cu at 2.48, 2 Cu at 2.54", "height_over_the_clean_slab's_outermost_atom_A": -0.08, "most_displaced_atom_of_the_slab": "Cu, by 2.29 Å, with its neighbours 1 Ni at 2.34, 2 Cu at 2.38, 1 Cu at 2.41 Å", "place": "in the place of the atom that it pushed out", "adatom's_Bader_charge_e": -0.1, "adatom's_Hirshfeld_moment_muB": 0.0, "change_in_the_work_function_eV": -0.12, "atoms_around_the_adatom_A": "Ni 0.00 0.00 0.00; Cu -1.19 -1.19 1.62; Cu 1.26 1.26 -1.66; Cu -1.26 -1.26 -1.66; Cu 1.26 -1.27 -1.67; Cu -1.27 1.26 -1.67; Cu 0.00 2.48 0.08; Cu 2.48 0.00 0.08; Cu 0.04 -2.54 0.10; Cu -2.54 0.04 0.10; Cu 0.00 0.00 -3.44; Cu 2.51 2.51 0.08; Cu -2.52 2.53 0.08; Cu 2.53 -2.52 0.08; Cu -2.52 -2.52 0.12"}}, "clean_surface": {"work_function_eV": {"r²SCAN+rVV10": 4.6, "PBEsol": 4.63, "RPBE": 4.31}, "top_layer's_d_band_centre_from_the_Fermi_level_eV": {"r²SCAN+rVV10": {"Cu": -2.51}}}, "free_atom": {"moment_muB": {"r²SCAN+rVV10": 2.0, "PBEsol": 2.0, "RPBE": 2.0}}, "run_times": ["r²SCAN+rVV10 relaxation of a bulk metal in the DFT code (1 atoms): 8 s on 8 vCPUs (AMD EPYC).", "r²SCAN+rVV10 relaxation of a clean slab (80 atoms): 375 s on 16 vCPUs (AMD EPYC).", "search for sites and paths on the learned potential PET-OMat-S v1.0.0 (81 atoms): 116 s on 8 vCPUs (AMD EPYC).", "r²SCAN+rVV10 single points that steer the search in the DFT code, 3 runs (81 atoms): 362 to 638 s each on 16 vCPUs (Intel Xeon, Intel Xeon 6975P-C).", "search for sites and paths on the learned potential PET-OMat-S v1.0.0, corrected to the DFT points so far, 2 runs (81 atoms): 154 to 229 s each on 8 vCPUs (AMD EPYC).", "r²SCAN+rVV10 points that settle a minimum, and its search for lower states, in the DFT code, 2 runs (81 atoms): 1,080 to 1,243 s each on 16 vCPUs (AMD EPYC, Intel Xeon).", "r²SCAN+rVV10 points that settle a saddle, and its search for lower states, in the DFT code, 2 runs (81 atoms): 1,333 to 3,128 s each on 16 vCPUs (AMD EPYC, Intel Xeon).", "r²SCAN+rVV10 single point of a clean slab, with the search for lower states, in the DFT code (80 atoms): 366 s on 16 vCPUs (AMD EPYC).", "r²SCAN+rVV10 states of a free atom in the DFT code (1 atoms): 150 s on 8 vCPUs (AMD EPYC).", "r²SCAN+rVV10 single points for the adatom's vibrations in the DFT code, 2 runs (81 atoms): 2,203 to 3,400 s each on 16 vCPUs (AMD EPYC 9755, Intel Xeon).", "PBEsol relaxation of a bulk metal in the DFT code (1 atoms): 7 s on 8 vCPUs (AMD EPYC).", "PBEsol relaxation of a clean slab, 2 runs (80 atoms): 21 to 191 s each on 16 vCPUs (AMD EPYC).", "PBEsol single point of a clean slab, with the search for lower states, in the DFT code (80 atoms): 195 s on 16 vCPUs (AMD EPYC).", "PBEsol states of a free atom in the DFT code (1 atoms): 58 s on 8 vCPUs (AMD EPYC).", "PBEsol points that settle a minimum, and its search for lower states, in the DFT code (81 atoms): 762 s on 16 vCPUs (Intel Xeon).", "PBEsol points that settle a saddle, and its search for lower states, in the DFT code, 2 runs (81 atoms): 325 to 768 s each on 16 vCPUs (AMD EPYC, Intel Xeon 6975P-C).", "RPBE relaxation of a bulk metal in the DFT code (1 atoms): 6 s on 8 vCPUs (AMD EPYC).", "RPBE relaxation of a clean slab, 2 runs (80 atoms): 19 to 221 s each on 16 vCPUs (AMD EPYC).", "RPBE single point of a clean slab, with the search for lower states, in the DFT code (80 atoms): 235 s on 16 vCPUs (AMD EPYC).", "RPBE states of a free atom in the DFT code (1 atoms): 18 s on 8 vCPUs (AMD EPYC).", "RPBE points that settle a minimum, and its search for lower states, in the DFT code (81 atoms): 575 s on 16 vCPUs (AMD EPYC).", "RPBE points that settle a saddle, and its search for lower states, in the DFT code, 2 runs (81 atoms): 490 to 677 s each on 16 vCPUs (AMD EPYC)."]}